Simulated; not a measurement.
{"formula": "BaSnP2Se8", "space_group": "P-3", "property": "relaxed structure and formation energy", "method": {"name": "r²SCAN+rVV10", "program": "dft"}, "notes": ["A learned potential took the relaxation's first steps, and DFT finished it. No distortion of lower symmetry was looked for, except any that an order of spins or orbitals brings, so the crystal may be unstable against one.", "The values with spin–orbit coupling rest on a further run, with no atom moved. All the others leave it out.", "The hull is built from a list of measured and predicted phases of these elements, in the same method. Most of those were relaxed by a learned potential and then loosely by DFT, which in a few left the potential's cell as it was.", "A label such as Se1 counts that element's sites, in the structure's order.", "Our list of phases has no other structure of this formula, so none was compared."], "caution": "Some of these results are doubtful; see the notes after them.", "values": {"formation_energy_eV_per_atom": -0.565, "energy_above_hull_meV_per_atom": 84, "cohesive_energy_eV_per_atom": 3.43, "band_gap_eV": 0.27, "gap_is_direct": false, "least_direct_gap_eV": 0.44, "density_g_per_cm3": 4.98, "volume_Å3_per_atom": 26.37, "magnetic_order": "none", "formation_energy_with_spin_orbit_eV_per_atom": -0.564, "band_gap_with_spin_orbit_eV": 0.28, "least_direct_gap_with_spin_orbit_eV": 0.35, "dimensions_of_bonding": 3, "is_polar": false, "nearest_neighbours_Å": {"P–Se": 2.15, "Sn–Se": 2.73, "Ba–Se": 3.63}, "neighbours": {"Ba": "12 Se at 3.63 Å [BaSe₁₂ cuboctahedron]", "Sn": "6 Se at 2.73 Å [SnSe₆ octahedron, angles 85 to 95°]", "P": "4 Se (1 at 2.15 and 3 at 2.24 Å)", "Se1": "1 P at 2.15 Å and 3 Ba at 3.63 Å", "Se2": "1 P at 2.24 Å, 1 Sn at 2.73 Å (P–Se–Sn 119°) and 1 Ba at 3.63 Å"}, "lowest_mixture_of_other_formulas": [{"formula": "Ba2P2Se6", "space_group": "P2_1/c", "share_of_atoms": 0.417, "formation_energy_eV_per_atom": -1.215, "structure_is_from": "the Materials Project"}, {"formula": "SnP2Se6", "space_group": "R3", "share_of_atoms": 0.375, "formation_energy_eV_per_atom": -0.235, "structure_is_by_analogy": true}, {"formula": "SnSe2", "space_group": "P-3m1", "share_of_atoms": 0.125, "formation_energy_eV_per_atom": -0.443, "structure_is_from": "the Materials Project"}, {"formula": "Se", "share_of_atoms": 0.083}], "energy_above_that_mixture_meV_per_atom": 84}, "structure": {"cell": {"a": 6.276, "c": 9.276}, "sites": [["Ba", "1a", 0, 0, 0], ["Sn", "1b", 0, 0, 0.5], ["P", "2d", "1/3", "2/3", 0.252], ["Se", "2d", "1/3", "2/3", 0.0204], ["Se", "6g", 0.0174, 0.3478, 0.6835]], "relaxed_in": "r²SCAN+rVV10", "before_relaxation": {"source": "a calculated one from the Alexandria database", "space_group": "P-3", "cell": {"a": 6.374, "c": 9.524}, "sites": [["Ba", "1a", 0, 0, 0], ["Sn", "1b", 0, 0, 0.5], ["P", "2d", "1/3", "2/3", 0.2525], ["Se", "2d", "1/3", "2/3", 0.024], ["Se", "6g", 0.0133, 0.3411, 0.6867]]}}, "notes_on_the_results": {"notes": ["With a gap as narrow as this crystal's, r²SCAN+rVV10 can put the wrong valley lowest, as it does in Ge.", "Through its 12 Se, Ba shares faces with 2 Sn, and edges with 6 Ba and 6 P. Through its 6 Se, Sn shares faces with 2 Ba, and corners with 6 P. Through its 4 Se, P shares edges with 3 Ba, and corners with 3 Sn.", "The formation energy is relative to bcc Ba, grey Sn, black P (measured enthalpies usually start from red P or else from white P, which lies higher) and trigonal Se.", "No moments survive from a start with parallel spins.", "The band gap is indirect, from a point near k = (0.67, −0.33, 0.4) to Γ. The least direct gap lies at Γ. Here k is in the reciprocal axes of the conventional cell.", "In r²SCAN+rVV10, a gap as narrow as this crystal's is often half the real one, or less."], "on_the_method": {"known_error": "On compounds with a large volume per atom in our tests, it missed measured formation enthalpies by 0.06 eV per atom and volumes by 1.7% on average. Its competing phases and elements may have used any of our builds. Put on one zero, their energies agreed within 0.13 meV per atom in nine of ten, but about one magnetic run in fifty ended in another state."}}, "run_times": {"relaxation_and_ground_state": ["The learned potential PET-MAD, first guess at the structure, which DFT may not use (12 atoms): 11 s on 4 vCPUs (AMD EPYC).", "r²SCAN+rVV10 single point, 4 runs (12 atoms): from 8 s (48 k-points) to 16 s (36 k-points, spin-polarised) on 4 vCPUs (AMD EPYC), summing to 47 s.", "r²SCAN+rVV10 single point (12 atoms, 150 k-points): 6 s on 16 vCPUs (AMD EPYC).", "r²SCAN+rVV10 relaxation (12 atoms, 75 k-points, 7 steps): 13 s on 16 vCPUs (AMD EPYC).", "r²SCAN+rVV10 single point with band energies (12 atoms, 81 k-points, bands at 89 k-points): 13 s on 16 vCPUs (AMD EPYC).", "r²SCAN+rVV10 single point with band energies (12 atoms, 81 k-points, bands at 10 k-points): 14 s on 4 vCPUs (AMD EPYC).", "r²SCAN+rVV10+SOC single point with band energies (12 atoms, 48 k-points, bands at 10 k-points): 13 s on 16 vCPUs (AMD EPYC).", "Together these used 17 vCPU-minutes."]}}